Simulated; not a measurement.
{"formula": "Li2CuFeO4", "space_group": "P2/m", "property": "relaxed structure and formation energy", "method": {"name": "r²SCAN+U (U = 2.5 eV on Fe)", "program": "dft", "known_error": "On oxides and halides with a U in our tests, it missed measured formation enthalpies by 0.03 eV per atom and volumes by 1% on average. Its competing phases and elements may have used any of our builds. Put on one zero, their energies agreed within 0.13 meV per atom in nine of ten, but about one magnetic run in fifty ended in another state."}, "notes": ["A learned potential took the relaxation's first steps, and DFT finished it. No distortion of lower symmetry was looked for, except any that an order of spins or orbitals brings, so the crystal may be unstable against one.", "The hull is built from a list of measured and predicted phases of these elements, in the same method. Most of those were relaxed by a learned potential and then loosely by DFT, which in a few left the potential's cell as it was.", "The energies of the metals with a U, and of O₂, F₂ and Cl₂, each have a shift that is fitted to measured formation enthalpies.", "A label such as Li1 counts that element's sites, in the structure's order.", "The formation energy is relative to bcc Li, fcc Cu, Fe's fitted energy and O₂'s fitted energy.", "The relaxed crystal is itself among the listed phases, one from the Materials Project.", "r²SCAN binds monovalent Cu in oxides too weakly against divalent Cu and the metal, by about 0.1 eV for each Cu atom in our test against measurement. So it makes Cu₂O unstable against CuO and Cu, though the real one is stable.", "Its gap is called direct or indirect in the zone of the magnetic cell, which is twice as large as the crystal's primitive cell and folds its bands.", "r²SCAN+U can choose the wrong magnetic order, or give one to a crystal that really has none."], "caution": "Some of these results are doubtful; see the notes after them.", "values": {"formation_energy_eV_per_atom": -1.62, "energy_above_hull_meV_per_atom": 31, "band_gap_eV": 0.65, "gap_is_direct": false, "least_direct_gap_eV": 0.88, "density_g_per_cm3": 4.62, "volume_Å3_per_atom": 8.86, "magnetic_order": "antiferromagnetic", "kind_of_order_is_decided_in_this_method": true, "net_moment_μB_per_formula_unit": 0.0, "dimensions_of_bonding": 3, "is_polar": false, "nearest_neighbours_Å": {"Cu–O": 2.01, "Fe–O": 2.03, "Li–O": 2.11}, "neighbours": {"Li1": "6 O (2 at 2.11 and 4 at 2.12 Å) [LiO₆ octahedron, angles 86 to 94°]", "Li2": "6 O (2 at 2.12 and 4 at 2.14 Å) [LiO₆ octahedron, angles 86 to 94°]", "Cu": "6 O at 2.01 Å [CuO₆ octahedron, angles 86 to 94°]", "Fe": "6 O at 2.03 Å [FeO₆ octahedron]", "O1": "2 Cu at 2.01 Å, 1 Fe at 2.03 Å and 3 Li (1 at 2.11 and 2 at 2.14 Å)", "O2": "1 Cu at 2.01 Å, 2 Fe at 2.03 Å and 3 Li at 2.12 Å"}, "shortest_distances_of_other_pairs_Å": {"Li–Li": 2.91, "Cu–Fe": 2.91, "Cu–Cu": 2.93, "Fe–Fe": 2.93, "Li–Cu": 2.93, "Li–Fe": 2.93}, "lowest_mixture_of_other_formulas": [{"formula": "LiCuO2", "space_group": "P2_1/c", "share_of_atoms": 0.5, "formation_energy_eV_per_atom": -1.354, "structure_is_from": "OQMD"}, {"formula": "LiFeO2", "space_group": "I4_1/amd", "share_of_atoms": 0.5, "formation_energy_eV_per_atom": -1.949, "structure_is_from": "the Materials Project"}], "energy_above_that_mixture_meV_per_atom": 31}, "structure": {"cell": {"a": 5.038, "b": 2.925, "c": 5.096, "beta": 109.33}, "sites": [["Li", "1a", 0, 0, 0], ["Li", "1e", 0.5, 0.5, 0], ["Cu", "1f", 0, 0.5, 0.5], ["Fe", "1g", 0.5, 0, 0.5], ["O", "2m", 0.2392, 0, 0.7297], ["O", "2n", 0.2545, 0.5, 0.2675]], "relaxed_in": "r²SCAN+U (U = 2.5 eV on Fe)", "before_relaxation": {"source": "a calculated one from the Alexandria database", "space_group": "P2/m", "cell": {"a": 5.099, "b": 2.963, "c": 5.169, "beta": 109.37}, "sites": [["Li", "1a", 0, 0, 0], ["Li", "1e", 0.5, 0.5, 0], ["Cu", "1f", 0, 0.5, 0.5], ["Fe", "1g", 0.5, 0, 0.5], ["O", "2m", 0.2416, 0, 0.73], ["O", "2n", 0.2577, 0.5, 0.2676]]}}, "notes_on_the_results": {"notes": ["Through its 6 O, Li1 shares edges with 6 Li, 4 Cu and 2 Fe, and corners with 6 Fe. Through its 6 O, Li2 shares edges with 6 Li, 2 Cu and 4 Fe, and corners with 6 Cu. Through its 6 O, Cu shares edges with 6 Li, 2 Cu and 4 Fe, and corners with 6 Li. Through its 6 O, Fe shares edges with 6 Li, 4 Cu and 2 Fe, and corners with 6 Li.", "Another structure of this formula, one from the Materials Project in space group I-4m2, lies 14 meV per atom below the crystal. That structure has a formation energy of −1.634 eV per atom and 8.6 Å³ per atom, and is listed with 8 atoms in its primitive cell. On its own mesh of k-points, that structure's gap is 0.7 eV in r²SCAN+U (a full calculation may find another magnetic order, and a gap that differs by about 1 eV).", "Occupations of the d shells' natural orbitals, out of 1 for each spin, with U = 2.5 eV on Fe: Fe, majority 1.00 × 3, 0.99 × 2 and minority 0.29, 0.28, 0.09, 0.08 × 2.", "The crystal has moments on Cu, which has no U, and in our tests on such compounds the gap in r²SCAN+U was typically a third of HSE06's."]}, "run_times": {"relaxation_and_ground_state": ["The learned potential PET-OMat, first guess at the structure, which DFT may not use (8 atoms): 8 s on 4 vCPUs (AMD EPYC).", "r²SCAN+U single point, 20 runs: from 7 s (8 atoms, 150 k-points, light settings) to 24 s (8 atoms, 540 k-points, spin-polarised) on 4 vCPUs (Intel Xeon), summing to 4.7 min.", "r²SCAN+U single point, 6 runs (spin-polarised): from 10 s (16 atoms, 75 k-points, light settings) to 25 s (32 atoms, 45 k-points, light settings) on 16 vCPUs (Intel Xeon), summing to 88 s.", "r²SCAN+U search for the lowest filling of the orbitals, 2 runs (8 atoms, 45 k-points, spin-polarised, light settings): 14 to 65 s each on 4 vCPUs (Intel Xeon).", "r²SCAN+U relaxation, 2 runs (8 atoms, 250 k-points, spin-polarised): 10 s (6 steps) and 11 s (7 steps) on 16 vCPUs.", "r²SCAN+U single point with band energies, 3 runs (16 atoms, 280 k-points, spin-polarised): from 15 s (bands at 26 k-points) to 25 s (bands at 259 k-points) on 16 vCPUs (Intel Xeon), summing to 62 s.", "Together these used 70 vCPU-minutes."]}}